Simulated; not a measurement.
{"formula": "Nb2VS4", "space_group": "C2/m", "property": "electric field gradients and quadrupole couplings", "method": {"name": "r²SCAN", "program": "dft", "known_error": "In our tests on 74 crystals, none a known magnet or with a U, 83 quadrupole couplings lay typically 10% from the measured ones, but small ones can be far off, and in four salts with nearly degenerate d orbitals Fe's Mössbauer splittings were mostly 1.6 to 3 times too large."}, "notes": ["The gradients are for atoms at rest. Vzz is the tensor's principal value of largest size. A coupling is the size of eQVzz/h, for the isotope's tabulated quadrupole moment Q (Stone, IAEA, INDC(NDS)-0833, 2021). A site's number counts its element's sites in the structure's order.", "The gradients are those of the magnetic state, whose order, uneven filling of the orbitals or slight distortion can give a site a gradient or an asymmetry that the structure's symmetry forbids. Where it makes a site's atoms differ, the largest is given. An NQR line leaves out the hyperfine field of that order, which would split it.", "The remaining notes are on the crystal's structure and ground state.", "Without a U, r²SCAN can turn an insulating sulfide or selenide with moments into a metal, as r²SCAN did GaV₄S₈ in our tests, though most such metals had no gap in HSE06 either.", "r²SCAN can give a metal moments that are too large, or that the real one lacks, and can choose the wrong order."], "caution": "Some of these results are doubtful; see the notes after them.", "structure": {"cell": {"a": 13.129, "b": 3.4, "c": 6.041, "beta": 115.59}, "sites": [["Nb", "4i", 0.2588, 0, 0.3161], ["V", "2a", 0, 0, 0], ["S", "4i", 0.1046, 0, 0.4435], ["S", "4i", 0.3644, 0, 0.021]], "relaxed_in": "r²SCAN", "starting_structure": "a guess, made by putting other elements into another crystal's structure, and relaxing or resizing it with learned potentials"}, "values": {"sites": {"Nb": {"Vzz_1e21_V_per_m2": -3.26, "asymmetry": 0.28, "Vzz_axis": "along a", "isotope": "93Nb", "quadrupole_coupling_size_MHz": 25.3, "highest_NQR_line_MHz": 4.18}, "V": {"Vzz_1e21_V_per_m2": -1.06, "asymmetry": 0.65, "isotope": "51V", "quadrupole_coupling_size_MHz": 1.33, "highest_NQR_line_MHz": 0.272}, "S1": {"Vzz_1e21_V_per_m2": 1.94, "asymmetry": 0.99, "isotope": "33S", "quadrupole_coupling_size_MHz": 3.26, "highest_NQR_line_MHz": 1.87}, "S2": {"Vzz_1e21_V_per_m2": -1.77, "asymmetry": 0.42, "isotope": "33S", "quadrupole_coupling_size_MHz": 2.97, "highest_NQR_line_MHz": 1.53}}}, "ground_state": {"method": "r²SCAN", "program": "dft", "energy_above_hull_meV_per_atom": 33, "magnetic_order": "antiferromagnetic"}, "notes_on_the_results": {"notes": ["By Löwdin's projections, Nb's d orbitals hold 4.17 electrons, and dxy + dx²−y² − (dxz + dyz)/2 − dz² is −0.17, with z along the axis of Vzz. These counts move charge from anions to cations, so they compare only between sites with like neighbours, and to about 0.03 electron. A positive imbalance makes Vzz more positive, but uneven p orbitals, which aren't counted, often outweigh it.", "At V, S1 and S2, a coarser mesh of k-points may change the gradient by up to a quarter, or by 0.04 × 10²¹ V/m² where it is small.", "Where the asymmetry is near 1, Vzz's sign and axis say little."]}, "run_times": {"this_property": ["r²SCAN single point with electric field gradients, 2 runs (14 atoms, spin-polarised): 36 s (392 k-points) and 85 s (864 k-points) on 16 vCPUs (AMD EPYC).", "r²SCAN single point (14 atoms, 392 k-points, spin-polarised): 52 s on 16 vCPUs (AMD EPYC).", "Together these used 46 vCPU-minutes."]}}